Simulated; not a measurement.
{"material": "TiNi₂Ga on InAlP₂(001)", "family": "metallic compounds on III–V and II–VI semiconductors", "design": {"semiconductor": "InAlP2", "face": "(001)", "contact": "TiNi2Ga"}, "name": "TiNi₂Ga on InAlP₂(001)", "semiconductor": "InAlP2", "semiconductor_face": "(001)", "contact": "TiNi2Ga", "contact_structure": "relaxed from COD 1522461", "contact_space_group": "Fm-3m", "spin": "none, so any magnetic order is left out", "terminating_element": null, "segregated_element": null, "method": "Periodic cells of alternating semiconductor and contact, each with two interfaces and its own orientation of the contact, which takes the strain. The learned potential PET-MAD chose each cell's endings and arrangement. Our DFT code then relaxed all but the semiconductor's middle in r²SCAN (PAW, 480 eV). A barrier joins r²SCAN's Fermi level to the bulk's HSE06 band edges through the electrostatic potential in that middle, with spin–orbit coupling in the valence edge. It and the interface energy are means of the cell's two interfaces. The interface energy is against the bulk semiconductor and the strained contact, whose strain energy is the learned potential's, at the chemical potentials given, which are in the middle of any range that is left free, and against the pure element for any added atoms. That with no reservoir has each cell at the potentials that favour it least, of those that the two crystals allow with the difference between the two mixed elements held as given. A relaxation has settled once its forces are under 0.12 eV/Å and the next step promises under 0.03 eV, or once they are under 0.35 eV/Å and two steps have gained under 0.03 eV.", "check_against_measurements": {"summary": "This method failed its comparison with measurements on such contacts. Against 47 published barriers of cleanly laid contacts on III–V crystals, nearly all pure metals and two on an antimony-covered face, it was 0.30 eV off (root mean square), and 0.19 eV too low on average. The difference between two contacts on one crystal was 0.22 eV off, which is worse than the 0.17 eV of predicting none, though the difference between two semiconductors under one metal did beat that. These compounds, the ordered alloys and interface energies are unchecked. So these values are this method's, and aren't known to be a real contact's.", "properties": {}}, "notes": ["with one cell, the barrier is that of the arrangement found, and another search could give a different one", "every interface is clean and at 0 K; the search lets the outer 3 to 4 Å of each crystal mix, which for a reactive metal can take up most or all of the contact, as that may be only 11 Å thick", "the search is short and can miss the lowest arrangement, and the barriers have no image lowering or band bending", "the k-mesh is shifted to leave out the zone's centre, so states at a band's very edge aren't sampled; a negative barrier means that the Fermi level lies in the band, and its size is rough", "VASP supplied the band edges' small steps from the k-mesh to the true extrema, and the spin–orbit shift", "the two mixed elements' chemical potentials differ as the energies of formation of InP and AlP do, or as nearly as the contact allows", "InAlP₂ is an ordered crystal, which stands for the alloy with equal parts"], "caution": "Some of these results are doubtful; see the notes after them.", "electron_barrier_eV": 0.81, "hole_barrier_eV": 1.42, "hse06_band_gap_eV": 2.23, "interface_energy_J_per_m2": 0.22, "interface_energy_with_no_reservoir_J_per_m2": 0.87, "values_are": "means over the cells", "cells_without_a_result": 0, "barrier_standard_error_eV": 0.27, "barrier_standard_error_is": "from the difference between a cell's two interfaces", "chemical_potentials_against_the_elements_eV": {"In": -0.36, "Al": -1.1, "P": -0.36, "Ti": -0.75, "Ni": -0.37, "Ga": -0.75}, "cells": [{"contact_face": "(100)", "contact_strains_percent": [-2.7, -2.7], "area_angstrom2": 64.4, "formula": "Al16Ga16In16Ni39P36Ti18", "electron_barrier_eV": 0.81, "hole_barrier_eV": 1.42, "interface_energy_J_per_m2": 0.22, "rough_electron_barriers_at_the_semiconductors_upper_and_lower_faces_from_the_field_in_its_middle_eV": [1.08, 0.54], "k_mesh": [4, 4, 1], "largest_force_eV_per_angstrom": 0.088, "relaxation_settled": true, "thickest_mixed_layer_angstrom": 0.0, "contact_atoms": 73, "contact_atoms_over_3.6_angstrom_from_the_semiconductors": 47, "structure_from_the_learned_potential": {"lattice_angstrom": [[8.024, 0.0, 0.0], [0.0, 8.024, 0.0], [1.983, 2.075, 37.476]], "species": ["Ni", "Ni", "Ni", "Ni", "Ni", "Ni", "Ni", "Ni", "Ga", "Ga", "Ga", "Ga", "Ti", "Ti", "Ti", "Ti", "Ni", "Ni", "Ni", "Ni", "Ni", "Ni", "Ni", "Ni", "Ti", "P", "P", "P", "P", "In", "In", "In", "In", "P", "P", "P", "P", "Al", "Al", "Al", "Al", "P", "P", "P", "P", "In", "In", "In", "In", "P", "P", "P", "P", "Al", "Al", "Al", "Al", "P", "P", "P", "P", "In", "In", "In", "In", "P", "P", "P", "P", "Al", "Al", "Al", "Al", "P", "P", "P", "P", "In", "In", "In", "In", "P", "P", "P", "P", "Al", "Al", "Al", "Al", "P", "P", "P", "P", "Ti", "Ni", "Ni", "Ni", "Ni", "Ni", "Ni", "Ni", "Ti", "Ti", "Ti", "Ga", "Ti", "Ga", "Ga", "Ga", "Ni", "Ni", "Ni", "Ni", "Ni", "Ni", "Ni", "Ni", "Ga", "Ga", "Ga", "Ga", "Ti", "Ti", "Ti", "Ti", "Ni", "Ni", "Ni", "Ni", "Ni", "Ni", "Ni", "Ni", "Ga", "Ga", "Ga", "Ga", "Ti", "Ti", "Ti", "Ti"], "cartesian_positions_angstrom": [[5.976, 2.002, -15.937], [2.094, 1.999, -15.947], [0.011, 7.964, -15.932], [0.012, 4.089, -15.939], [6.024, 6.036, -15.735], [4.047, 4.037, -15.731], [4.042, 8.008, -15.719], [2.046, 6.038, -15.733], [0.024, 2.016, -14.624], [0.02, 6.024, -14.343], [4.03, 2.014, -14.344], [4.037, 6.021, -14.262], [1.906, 0.138, -14.221], [1.908, 3.888, -14.228], [6.16, 0.137, -14.214], [6.16, 3.89, -14.222], [4.029, 7.932, -12.763], [4.03, 4.111, -12.77], [2.106, 6.024, -12.743], [5.952, 6.022, -12.71], [0.018, 7.415, -12.349], [0.019, 4.634, -12.351], [2.711, 2.011, -12.297], [5.349, 2.012, -12.298], [0.019, 2.011, -12.101], [1.991, 3.981, -11.638], [1.99, 0.044, -11.634], [6.076, 3.975, -11.632], [6.071, 0.048, -11.626], [2.009, 6.024, -9.941], [6.018, 6.025, -9.935], [2.092, 2.018, -9.745], [5.936, 2.014, -9.74], [4.013, 6.024, -8.359], [8.028, 6.023, -8.364], [0.004, 2.012, -8.297], [4.013, 2.014, -8.16], [0.004, 7.999, -7.014], [0.004, 4.048, -7.013], [4.015, 7.972, -6.966], [4.016, 4.077, -6.965], [6.032, -0.01, -5.709], [6.032, 4.021, -5.708], [2.001, -0.01, -5.708], [2.0, 4.021, -5.708], [6.018, 6.018, -4.14], [6.018, 2.006, -4.14], [2.006, 6.018, -4.14], [2.006, 2.006, -4.14], [0.0, 6.018, -2.588], [0.0, 2.006, -2.588], [4.012, 6.018, -2.588], [4.012, 2.006, -2.588], [0.0, 0.0, -1.294], [8.024, 4.012, -1.294], [4.012, 8.024, -1.294], [4.012, 4.012, -1.294], [6.018, 0.0, 0.0], [6.018, 4.012, 0.0], [2.006, 0.0, 0.0], [2.006, 4.012, 0.0], [6.018, 6.018, 1.552], [6.018, 2.006, 1.552], [2.006, 6.018, 1.552], [2.006, 2.006, 1.552], [0.0, 6.018, 3.104], [0.0, 2.006, 3.104], [4.012, 6.018, 3.104], [4.012, 2.006, 3.104], [0.0, 0.0, 4.398], [8.024, 4.012, 4.398], [4.012, 8.024, 4.398], [4.012, 4.012, 4.398], [6.024, 0.005, 5.706], [6.019, 3.988, 5.687], [2.0, 0.009, 5.707], [2.005, 3.989, 5.688], [5.985, 5.996, 7.221], [2.035, 5.999, 7.221], [6.043, 2.01, 7.284], [1.97, 2.013, 7.288], [8.022, 5.946, 8.728], [4.008, 1.993, 8.783], [4.01, 5.983, 8.785], [8.017, 2.152, 8.883], [8.02, -0.001, 9.723], [4.011, 7.997, 10.035], [4.01, 3.982, 10.087], [8.022, 5.369, 11.047], [1.965, 0.12, 11.36], [6.053, 0.121, 11.364], [1.95, 4.032, 11.417], [6.066, 4.035, 11.416], [-0.004, 2.263, 11.484], [2.603, 2.066, 12.142], [8.021, 7.56, 12.127], [5.412, 2.068, 12.137], [6.021, 6.056, 12.511], [2.001, 6.056, 12.504], [4.01, 0.019, 12.518], [4.008, 4.138, 12.573], [1.911, 0.165, 13.978], [6.108, 0.166, 13.982], [1.903, 3.955, 14.002], [4.012, 6.108, 13.986], [6.116, 3.952, 14.0], [8.02, 6.082, 14.063], [4.01, 2.069, 14.122], [8.02, 2.073, 14.187], [2.026, 6.092, 15.44], [4.007, 4.126, 15.43], [5.998, 6.085, 15.448], [3.998, 0.042, 15.474], [8.031, 4.142, 15.608], [8.036, 0.047, 15.639], [5.988, 2.067, 15.65], [2.03, 2.06, 15.647], [5.981, 4.12, 17.064], [5.981, 0.025, 17.031], [2.04, 4.121, 17.088], [2.038, 0.028, 17.082], [8.029, 2.099, 17.085], [8.034, 6.086, 17.08], [4.0, 2.098, 17.083], [3.999, 6.074, 17.041], [2.017, 2.072, 18.589], [2.031, 6.101, 18.673], [6.006, 2.048, 18.518], [6.002, 6.116, 18.602], [8.009, 4.108, 18.598], [7.988, 0.069, 18.533], [4.022, 4.112, 18.673], [4.041, 0.054, 18.594], [4.049, 2.039, 20.123], [4.053, 6.133, 20.167], [7.982, 2.044, 20.095], [7.985, 6.132, 20.128], [6.025, 0.088, 20.172], [6.025, 4.072, 20.104], [1.994, 0.087, 20.103], [1.993, 4.077, 20.086]]}, "structure_relaxed_in_r2scan": {"lattice_angstrom": [[8.024, 0.0, 0.0], [0.0, 8.024, 0.0], [1.979, 2.075, 37.504]], "species": ["Ni", "Ni", "Ni", "Ni", "Ni", "Ni", "Ni", "Ni", "Ga", "Ga", "Ga", "Ga", "Ti", "Ti", "Ti", "Ti", "Ni", "Ni", "Ni", "Ni", "Ni", "Ni", "Ni", "Ni", "Ti", "P", "P", "P", "P", "In", "In", "In", "In", "P", "P", "P", "P", "Al", "Al", "Al", "Al", "P", "P", "P", "P", "In", "In", "In", "In", "P", "P", "P", "P", "Al", "Al", "Al", "Al", "P", "P", "P", "P", "In", "In", "In", "In", "P", "P", "P", "P", "Al", "Al", "Al", "Al", "P", "P", "P", "P", "In", "In", "In", "In", "P", "P", "P", "P", "Al", "Al", "Al", "Al", "P", "P", "P", "P", "Ti", "Ni", "Ni", "Ni", "Ni", "Ni", "Ni", "Ni", "Ti", "Ti", "Ti", "Ga", "Ti", "Ga", "Ga", "Ga", "Ni", "Ni", "Ni", "Ni", "Ni", "Ni", "Ni", "Ni", "Ga", "Ga", "Ga", "Ga", "Ti", "Ti", "Ti", "Ti", "Ni", "Ni", "Ni", "Ni", "Ni", "Ni", "Ni", "Ni", "Ga", "Ga", "Ga", "Ga", "Ti", "Ti", "Ti", "Ti"], "cartesian_positions_angstrom": [[5.963, 1.989, -15.948], [2.121, 1.991, -15.948], [0.0, 7.949, -15.94], [0.008, 4.116, -15.936], [6.033, 6.035, -15.748], [4.047, 4.022, -15.699], [4.039, 8.019, -15.69], [2.03, 6.039, -15.752], [0.027, 2.016, -14.654], [0.02, 6.026, -14.323], [4.036, 2.009, -14.312], [4.032, 6.023, -14.293], [1.904, 0.132, -14.231], [1.907, 3.892, -14.239], [6.161, 0.132, -14.221], [6.161, 3.891, -14.232], [4.028, 7.955, -12.841], [4.029, 4.089, -12.848], [2.093, 6.021, -12.765], [5.966, 6.02, -12.752], [0.018, 7.397, -12.257], [0.021, 4.648, -12.258], [2.674, 2.011, -12.246], [5.395, 2.011, -12.25], [0.02, 2.008, -12.145], [2.012, 3.997, -11.662], [2.011, 0.024, -11.654], [6.052, 3.997, -11.654], [6.049, 0.023, -11.648], [1.994, 6.02, -9.958], [6.031, 6.02, -9.952], [2.111, 2.009, -9.755], [5.919, 2.008, -9.755], [4.011, 6.02, -8.371], [8.026, 6.02, -8.351], [0.003, 2.009, -8.33], [4.015, 2.009, -8.148], [0.003, 8.003, -7.023], [0.002, 4.037, -7.022], [4.014, 7.964, -6.968], [4.014, 4.076, -6.967], [6.031, -0.006, -5.699], [6.031, 4.019, -5.698], [1.997, -0.006, -5.698], [1.996, 4.019, -5.698], [6.018, 6.018, -4.14], [6.018, 2.006, -4.14], [2.006, 6.018, -4.14], [2.006, 2.006, -4.14], [0.0, 6.018, -2.588], [0.0, 2.006, -2.588], [4.012, 6.018, -2.588], [4.012, 2.006, -2.588], [0.0, 0.0, -1.294], [8.024, 4.012, -1.294], [4.012, 8.024, -1.294], [4.012, 4.012, -1.294], [6.018, 0.0, 0.0], [6.018, 4.012, 0.0], [2.006, 0.0, 0.0], [2.006, 4.012, 0.0], [6.018, 6.018, 1.552], [6.018, 2.006, 1.552], [2.006, 6.018, 1.552], [2.006, 2.006, 1.552], [0.0, 6.018, 3.104], [0.0, 2.006, 3.104], [4.012, 6.018, 3.104], [4.012, 2.006, 3.104], [0.0, 0.0, 4.398], [8.024, 4.012, 4.398], [4.012, 8.024, 4.398], [4.012, 4.012, 4.398], [6.022, 0.006, 5.704], [6.019, 3.99, 5.684], [2.002, 0.007, 5.705], [2.004, 3.99, 5.685], [5.987, 5.996, 7.226], [2.034, 5.996, 7.227], [6.049, 2.011, 7.285], [1.97, 2.011, 7.287], [8.022, 5.944, 8.722], [4.011, 1.993, 8.776], [4.011, 5.97, 8.799], [8.02, 2.154, 8.882], [8.022, -0.002, 9.712], [4.011, 7.996, 10.038], [4.012, 3.964, 10.111], [8.022, 5.373, 11.054], [1.971, 0.133, 11.361], [6.046, 0.131, 11.368], [1.943, 4.03, 11.432], [6.078, 4.03, 11.436], [0.0, 2.326, 11.493], [2.654, 2.07, 12.088], [8.021, 7.568, 12.078], [5.369, 2.069, 12.091], [6.033, 6.054, 12.529], [1.986, 6.056, 12.524], [4.01, 0.008, 12.507], [4.011, 4.136, 12.582], [1.922, 0.162, 13.96], [6.095, 0.16, 13.969], [1.91, 3.982, 14.002], [4.009, 6.106, 13.994], [6.108, 3.982, 14.011], [8.022, 6.113, 14.058], [4.008, 2.072, 14.104], [8.018, 2.083, 14.181], [2.013, 6.094, 15.438], [3.999, 4.12, 15.441], [6.006, 6.086, 15.443], [3.997, 0.051, 15.464], [8.037, 4.172, 15.607], [8.035, 0.059, 15.64], [5.984, 2.059, 15.627], [2.028, 2.066, 15.634], [5.987, 4.113, 17.057], [5.985, 0.034, 17.032], [2.032, 4.122, 17.083], [2.029, 0.036, 17.084], [8.023, 2.092, 17.101], [8.03, 6.098, 17.094], [4.004, 2.082, 17.088], [4.004, 6.087, 17.046], [2.015, 2.081, 18.594], [2.037, 6.101, 18.67], [6.003, 2.048, 18.529], [6.0, 6.115, 18.605], [8.005, 4.112, 18.606], [7.974, 0.068, 18.567], [4.02, 4.114, 18.659], [4.04, 0.046, 18.614], [4.045, 2.051, 20.137], [4.048, 6.121, 20.19], [7.977, 2.051, 20.114], [7.985, 6.122, 20.152], [6.017, 0.082, 20.182], [6.019, 4.075, 20.108], [1.995, 0.082, 20.104], [2.0, 4.085, 20.099]]}}], "notes_on_the_results": {"notes": ["in cell 1 the two interfaces together are rich in the semiconductor's anions, as the search could choose among a face's endings and add atoms; a real contact with fewer to draw on could have another barrier", "the search could add or remove atoms at the chemical potentials given, as if from a reservoir, and the interface energy includes what that gained; had the two crystals been their only source, with pure elements left over or the alloy's proportions shifted, the same cells would give 0.87 J/m², or less if those elements reacted in turn", "along (001) this ordered alloy is a stack of pure planes, and the search tried only three of each face's four endings, so which parent compound's layer meets the contact, and a surplus of up to a plane, may come from that limit or from only a slight preference"]}, "run_times": ["structure search with the learned potential PET-MAD, 3 runs (141 to 215 atoms): 841 to 1,168 s each on 16 vCPUs (AMD EPYC).", "r²SCAN relaxation in our DFT code (141 atoms): 137 s on 16 vCPUs (AMD EPYC).", "r²SCAN single point in our DFT code (141 atoms): 1,187 s on 16 vCPUs (Intel Xeon)."]}